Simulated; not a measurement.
{"formula": "Cr6CN3", "space_group": "P1", "property": "electric field gradients and quadrupole couplings", "method": {"name": "r²SCAN", "program": "dft", "known_error": "In our tests on 74 crystals, none a known magnet or with a U, 83 quadrupole couplings lay typically 10% from the measured ones, but small ones can be far off, and in four salts with nearly degenerate d orbitals Fe's Mössbauer splittings were mostly 1.6 to 3 times too large."}, "notes": ["The gradients are for atoms at rest. Vzz is the tensor's principal value of largest size. A coupling is the size of eQVzz/h, for the isotope's tabulated quadrupole moment Q (Stone, IAEA, INDC(NDS)-0833, 2021). A site's number counts its element's sites in the structure's order.", "The gradients are those of the magnetic state, whose order, uneven filling of the orbitals or slight distortion can give a site a gradient or an asymmetry that the structure's symmetry forbids. Where it makes a site's atoms differ, the largest is given. An NQR line leaves out the hyperfine field of that order, which would split it.", "The remaining notes are on the crystal's structure and ground state.", "A non-collinear magnetic order, of which none was calculated, may be lower.", "r²SCAN can give a metal moments that are too large, or that the real one lacks, and can choose the wrong order.", "r²SCAN puts the magnetic metals Cr, Fe and Co too low in energy beside many of their compounds, so this crystal's energy above the hull may be too high."], "caution": "Some of these results are doubtful; see the notes after them.", "structure": {"cell": {"a": 2.815, "b": 4.918, "c": 7.397, "alpha": 83.66, "beta": 89.58, "gamma": 73.86}, "sites": [["Cr", "1a", 0, 0, 0], ["Cr", "1a", 0.0015, 0.0018, 0.3169], ["Cr", "1a", 0.2751, 0.4581, 0.1295], ["Cr", "1a", 0.4813, 0.0769, 0.6529], ["Cr", "1a", 0.7291, 0.5435, 0.7756], ["Cr", "1a", 0.7542, 0.5366, 0.4502], ["C", "1a", 0.6155, 0.7579, 0.1824], ["N", "1a", 0.1128, 0.7743, 0.5942], ["N", "1a", 0.3603, 0.2793, 0.8913], ["N", "1a", 0.3679, 0.2677, 0.3917]], "relaxed_in": "r²SCAN", "starting_structure": "a calculated one, made by putting other elements into a structure from the Materials Project or the Crystallography Open Database and relaxing it with the learned potential PET-OMat"}, "values": {"sites": {"Cr1": {"Vzz_1e21_V_per_m2": 3.34, "asymmetry": 0.61, "isotope": "53Cr", "quadrupole_coupling_size_MHz": 12.1, "highest_NQR_line_MHz": 6.42}, "Cr2": {"Vzz_1e21_V_per_m2": 2.72, "asymmetry": 0.39, "isotope": "53Cr", "quadrupole_coupling_size_MHz": 9.87, "highest_NQR_line_MHz": 5.06}, "Cr3": {"Vzz_1e21_V_per_m2": 1.6, "asymmetry": 0.94, "isotope": "53Cr", "quadrupole_coupling_size_MHz": 5.79, "highest_NQR_line_MHz": 3.29}, "Cr4": {"Vzz_1e21_V_per_m2": 1.86, "asymmetry": 0.82, "isotope": "53Cr", "quadrupole_coupling_size_MHz": 6.74, "highest_NQR_line_MHz": 3.73}, "Cr5": {"Vzz_1e21_V_per_m2": 2.06, "asymmetry": 0.8, "isotope": "53Cr", "quadrupole_coupling_size_MHz": 7.46, "highest_NQR_line_MHz": 4.11}, "Cr6": {"Vzz_1e21_V_per_m2": 1.92, "asymmetry": 0.66, "isotope": "53Cr", "quadrupole_coupling_size_MHz": 6.96, "highest_NQR_line_MHz": 3.72}, "C": {"Vzz_1e21_V_per_m2": 0.79, "asymmetry": 0.11}, "N1": {"Vzz_1e21_V_per_m2": 1.06, "asymmetry": 0.67, "Vzz_axis": "at 67° to its shortest bond (to Cr)", "isotope": "14N", "quadrupole_coupling_size_MHz": 0.523, "highest_NQR_line_MHz": 0.48}, "N2": {"Vzz_1e21_V_per_m2": 1.71, "asymmetry": 0.52, "Vzz_axis": "at 84° to its shortest bond (to Cr)", "isotope": "14N", "quadrupole_coupling_size_MHz": 0.843, "highest_NQR_line_MHz": 0.743}, "N3": {"Vzz_1e21_V_per_m2": 1.47, "asymmetry": 0.26, "Vzz_axis": "towards a neighbouring Cr", "isotope": "14N", "quadrupole_coupling_size_MHz": 0.725, "highest_NQR_line_MHz": 0.591}}}, "ground_state": {"method": "r²SCAN", "program": "dft", "energy_above_hull_meV_per_atom": 172, "magnetic_order": "antiferromagnetic"}, "notes_on_the_results": {"notes": ["By Löwdin's projections, N1's p orbital along the axis of Vzz holds 1.43 electrons, and the two across it 1.45 each on average; N2's p orbital along the axis of Vzz holds 1.41 electrons, and the two across it 1.45 each on average; N3's p orbital along the axis of Vzz holds 1.40 electrons, and the two across it 1.45 each on average. These counts move charge from anions to cations, so they compare only between sites with like neighbours, and to about 0.03 electron. In our tests an imbalance of under 0.2 electron followed the gradient poorly.", "At Cr1, Cr2, Cr3, Cr4, Cr5, Cr6 and C, a coarser mesh of k-points may change the gradient by up to a quarter, or by 0.04 × 10²¹ V/m² where it is small.", "Where the asymmetry is near 1, Vzz's sign and axis say little.", "The remaining notes are on the crystal's structure and ground state.", "The crystal's relaxation began in space group Amm2 with 10 atoms in the primitive cell, and didn't keep that symmetry."]}, "run_times": {"this_property": ["r²SCAN single point with electric field gradients, 2 runs (20 atoms, spin-polarised): 3.9 min (480 k-points) and 6.7 min (990 k-points) on 16 vCPUs (AMD EPYC).", "r²SCAN single point (20 atoms, 576 k-points, spin-polarised): 4.3 min on 16 vCPUs (AMD EPYC).", "Together these used 3.9 vCPU-hours."]}}